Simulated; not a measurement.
{"formula": "Y2Rh3AuGe4", "space_group": "P-4m2", "property": "plasma frequency and Fermi velocity", "method": {"name": "r²SCAN", "program": "The DFT code and BoltzTraP2 26.3.1", "known_error": "In our tests on 28 metals, its plasma frequencies missed the measured ones by 13% in the median and were mostly too high, most of all in the magnets Fe and FeSn, at 1.7 and 2.6 times the measured."}, "notes": ["BoltzTraP2 interpolated the bands from 288 irreducible k-points. The sums over the Fermi surface are at 300 K, without spin–orbit coupling. The plasma frequency is Drude's, unscreened. All electrons are taken to have one mean free path λ, which isn't calculated. Correlations that make electrons heavier are left out.", "These are the figures of the magnetic order that is given, and can change much with that order."], "caution": "The crystal's structure or ground state is in some doubt; see the notes after the results.", "structure": {"cell": {"a": 4.214, "c": 10.161}, "sites": [["Y", "2g", 0, 0.5, 0.26], ["Rh", "1a", 0, 0, 0], ["Rh", "2g", 0, 0.5, 0.6233], ["Au", "1b", 0.5, 0.5, 0], ["Ge", "1c", 0.5, 0.5, 0.5], ["Ge", "1d", 0, 0, 0.5], ["Ge", "2g", 0, 0.5, 0.8573]], "relaxed_in": "r²SCAN", "starting_structure": "a calculated one from the Alexandria database"}, "values": {"plasma_frequency_eV": 4.25, "rms_fermi_velocity_1e5_m_per_s": 4.83, "resistivity_times_mean_free_path_1e-16_ohm_m2": 13.8, "lowest_plasma_frequency_eV": 2.46, "highest_plasma_frequency_eV": 4.9, "resistivity_times_mean_free_path_along_best_axis_1e-16_ohm_m2": 10.3, "resistivity_times_mean_free_path_along_worst_axis_1e-16_ohm_m2": 43.4, "spin_polarisation_of_current_percent": 7}, "ground_state": {"method": "r²SCAN", "program": "dft", "energy_above_hull_meV_per_atom": 82, "magnetic_order": "ferromagnetic", "kind_of_order_is_decided_in_this_method": false}, "notes_on_the_results": {"notes": ["The plasma frequency is 4.90 eV in the ab plane and 2.46 along c, with a root mean square of 4.25.", "The resistivity times λ is 10.3 × 10⁻¹⁶ Ω m² in the ab plane and 43.4 along c, with a harmonic mean of 13.8.", "The mean plasma frequency is 3.10 eV for the majority spin and 2.90 eV for the minority spin, which add in squares. In these sums the two spins have 0.26 and 0.28 states per eV and atom, with root-mean-square velocities of 5.10 and 4.57 × 10⁵ m/s. With one relaxation time, the current's spin polarisation is 7%, in favour of the majority spin.", "The remaining notes are on the crystal's structure and ground state.", "DFT often gives a metal weak moments that the real one lacks, so this one's may not be real."]}, "run_times": {"this_property": ["r²SCAN single point with band energies, 5 runs (10 atoms, 486 k-points, spin-polarised): from 35 s (bands at 50 k-points) to 2.2 min (bands at 320 k-points) on 16 vCPUs, summing to 5.4 min.", "BoltzTraP2, band interpolation and Boltzmann transport, 3 runs (10 atoms, 15 bands): from 5 s (50 irreducible k-points) to 6 s (126 irreducible k-points) on 4 vCPUs (AMD EPYC), summing to 16 s.", "Together these used 87 vCPU-minutes."]}}